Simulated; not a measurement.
{"formula": "FrCm(SO4)2", "space_group": "P-3", "property": "band gap", "method": {"name": "HSE06, without phonons or spin–orbit coupling, but for the values that name the coupling", "program": "dft", "known_error": "We have no test on such magnets, and in our tests on four magnetic dioxides of actinides HSE06 missed the measured gap by 0.3 eV on average."}, "notes": ["Whether the gap is direct is judged in the zone of the magnetic cell, which is twice as large as the crystal's primitive cell and folds its bands.", "That is with the moments along c, and is only an estimate, since a magnet's band edges may be other states in the two methods.", "The remaining notes are on the crystal's structure and ground state.", "Nearly all the compounds of Cm and Fr from which the hull is built are copies of like elements' compounds, so a missing competing phase is likelier than usual.", "r²SCAN can choose the wrong magnetic order, or give one to a crystal that really has none."], "caution": "The crystal's structure or ground state is in some doubt; see the notes after the results.", "values": {"band_gap_eV": 6.8, "gap_type": "indirect", "least_direct_gap_eV": 6.87, "band_gap_with_spin_orbit_eV": 6.23}, "structure": {"cell": {"a": 5.395, "c": 9.021}, "sites": [["Fr", "1a", 0, 0, 0], ["Cm", "1b", 0, 0, 0.5], ["S", "2d", "1/3", "2/3", 0.2839], ["O", "2d", "1/3", "2/3", 0.1231], ["O", "6g", 0.109, 0.3844, 0.3424]], "relaxed_in": "r²SCAN", "starting_structure": "a guess, made by putting other elements into another crystal's structure, with its cell estimated from like compounds, by learned potentials and a fit to DFT's volumes"}, "ground_state": {"method": "r²SCAN", "program": "dft", "energy_above_hull_meV_per_atom": 8, "band_gap_eV": 4.34, "band_gap_with_spin_orbit_eV": 3.78, "magnetic_order": "antiferromagnetic", "kind_of_order_is_decided_in_this_method": false}, "notes_on_the_results": {"notes": ["The gap with spin–orbit coupling is HSE06's, less the 0.57 eV that the coupling takes from the gap in r²SCAN on this structure.", "The remaining notes are on the crystal's structure and ground state.", "The magnetic order is undecided, since the lowest states are too close to rank with confidence."]}, "run_times": {"this_property": ["HSE06 single point with band energies (24 atoms, 12 k-points, bands at 4 k-points, spin-polarised): 4.8 min on 32 vCPUs (AMD EPYC)."]}}